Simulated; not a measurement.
{"formula": "Sr4YS5", "space_group": "I4/m", "property": "Bader charges", "method": {"name": "r²SCAN+rVV10, with Bader's analysis of the density", "program": "our DFT code", "known_error": "In our tests on over 100 crystals, our DFT code's and VASP's mean charges of an element differed by 0.01 e in the median, and by about 0.3 e at most, in perchlorates, where our DFT code's match a calculation with all the electrons."}, "notes": ["A Bader charge is not an oxidation state: in a salt it's usually smaller, and in an alloy it also counts how the atoms share the space.", "Our own script averages the atoms' charges, and gives any maximum of the density on a bond between two like atoms of a non-metal or metalloid to those atoms.", "Electrons between the atoms, as in an electride, count as an atom's unless the density has a maximum there."], "values": {"mean_charges_e": {"Sr": 1.46, "Y": 1.92, "S": -1.56}, "mean_basin_volumes_Å3": {"Sr": 18.5, "Y": 16.1, "S": 33.1}}, "structure": {"cell": {"a": 9.309, "c": 5.891}, "sites": [["Sr", "8h", 0.1999, 0.4033, 0], ["Y", "2a", 0, 0, 0], ["S", "2b", 0, 0, 0.5], ["S", "8h", 0.0953, 0.7143, 0]], "relaxed_in": "r²SCAN+rVV10", "starting_structure": "a calculated one from the Alexandria database"}, "ground_state": {"method": "r²SCAN+rVV10", "program": "our DFT code", "energy_above_hull_meV_per_atom": 38, "magnetic_order": "none"}, "run_times": {"this_property": ["Our DFT code, r²SCAN+rVV10 single point with Bader charges (10 atoms, 360 k-points): 7 s on 16 vCPUs (AMD EPYC)."]}}